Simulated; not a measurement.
{"subject": "A step of wet etching: the Ge–Si bond of GeH(SiH₃)(OH)–SiH₃, attacked in water by HF₂⁻, with 3 further water molecules", "context": "The cluster is a free molecule that stands for one site of SiGe, with no lattice to hold it. The etchant is met in buffered and dilute HF. Clusters and etchants are crossed systematically, so this needn't be a workable etch, and one step's rate isn't a film's etch rate.", "cluster_smiles": "[OH][GeH:1]([SiH3])[SiH3:2]", "etchant_smiles": "[F-:3].F", "numbered_atoms": "1 is the centre, 2 leaves it, and 3 or an atom like it attacks. Protons on N, O, S and halogens are free to move, so the names are of the starting forms.", "total_charge": -1, "method": {"search": "A learned potential (OrbMol-v2), with a correction for the solvent that we fitted to DFT, searched at random for the complexes, intermediates and saddles, with protons passing directly or by way of the other molecules. It kept only paths on which the named etchant breaks the named bond, though a water may bind the centre too, and which leave the cluster's other bonds whole. So an attack by another of the molecules, on another bond or on a capping group may be faster. Most of that search ran on a quicker network that we taught to copy the potential, which then refined the lowest. All structures are closed shells, so no path by way of radicals, or of the solid's own electrons and holes, was searched.", "structures_and_vibrations": "B3LYP-D4 in PySCF, in a C-PCM continuum of water with SMD's radii (but at least 2 Å for metals), then converged the lowest candidates, followed each saddle downhill to both its ends by relaxations in short steps, and gave the vibrations, by differences of its forces. Its basis is def2-SVP on H to F, and def2-TZVP on heavier atoms without the main groups' f functions, with diffuse functions on N, chalcogens and halogens. Every structure, vibration and energy here is from DFT or beyond. ", "energies": "Final energies are single points by PySCF, in the def2-TZVPD basis with density fitting, in SMD's continuum of water at 25 °C, with SMD18's radii for Br and I and at least 2 Å for each metal. Elements past Kr have def2's scalar-relativistic core potentials, and there is no other relativity, no spin–orbit coupling and no counterpoise correction. The second continuum is C-PCM, with 1.2 times the van der Waals radii (1.32 Å for H, and at least 2.4 Å for metals) and no surface tensions. The values in a vacuum are on the same structures. There most ions with two or more negative charges don't bind their last electrons, which only the basis holds in. CCSD(T) is a composite estimate of its basis limit in a vacuum, with ωB97M-V's solvation energy added: Hartree–Fock in quadruple zeta, MP2's correlation extrapolated from triple and quadruple zeta (both by PySCF), and Psi4's DLPNO-CCSD(T) less its local MP2 in triple zeta, with its normal cut-offs, but for a tight one on pairs and looser ones on triples. The bases are jun-cc-pV(n+d)Z for H, B to F and Al to Cl, cc-pwCVnZ for the d block, and aug-cc-pwCVnZ less its highest diffuse shell for the heavier p block, with core potentials from Cu on. The d block's outer cores and the heavier p block's d shells are correlated, and other cores are frozen. On 14 small reactions of ours, the local approximation was 0.014 eV (0.6% of their mean size) from canonical CCSD(T) on average, and at most 0.04 eV (3%), and bound every complex a little too weakly.", "charges_and_bond_orders": "Charges, Wiberg's bond orders (both in intrinsic atomic orbitals) and frontier levels are ωB97M-V's in SMD. Atoms are numbered by their lines in that point's own structure, and angles are in degrees.", "free_energies": "A free energy adds to each method's energy the zero-point and thermal terms of a rigid rotor and harmonic oscillator, with Grimme's free-rotor entropy for soft modes, at 1 mol/L. Each state is the lowest arrangement that was found for it, with no symmetry number or entropy of conformers, so values are for one bond. Changes of conformer and of hydrogen bonds, the moves of protons away from an intermediate's centre or within the reactants' and products' complexes, and a metal's uptake of water are all taken to be fast.", "barriers_and_rates": "The barrier is the largest rise in free energy along the path, from the separate reactants, their complex, or any intermediate that is reached before that rise's top. B3LYP-D4, with estimated thermal terms, judges which minima off the path are so reached. But where such a minimum seemed deep enough to raise the barrier, and its way in lay within about 30 kJ/mol of that top, ωB97M-V at 25 °C settles it for all methods. Every method's barrier is along the path that is lowest by ωB97M-V, which needn't be its own lowest. Rates are Eyring's, with no tunnelling or recrossing. The continuum is that of pure water at 25 °C at every temperature, which is a rough stand-in for a hot or concentrated bath, and its own entropy is counted in the energy. Bringing molecules together costs a gas's entropy here, so a barrier from the separate reactants probably grows too fast with temperature, by roughly 15 kJ/mol in 100 K, and these rates give no reliable activation energy."}, "known_errors": "These calculations missed their check against measurements, in every method. On 31 measured rates of molecules in water, ωB97M-V's barriers are 13 kJ/mol (17%) off on average, which is over a hundredfold in rate. It orders 49 of 53 clearly different pairs of molecules' rates rightly, but its differences are about as far off as the measured ones are large. Against 19 etch rates of Si, Ge and their compounds, each taken as one site's barrier, it's 27 kJ/mol (30%) off, and orders only 16 of 21 clear pairs rightly, so it doesn't predict selectivities. Its 22 activation energies are 30 kJ/mol (51%) too low on average. No molecule tested an oxidation, fluoride's attack on Si, or any bond of Si or Ge but Si–O, and nothing tested HfO₂, ZrO₂, a low-k film or any III–V compound but AlN. For bonds of Ge, ωB97M-V rightly makes SiGe slower than Si in TMAH, but with a barrier 40 kJ/mol (46%) too high. That of Ge in H₂O₂ is 57 (83%) too high, which wrongly makes it slower than Si there, though it really etches far faster. In our own tests, three new searches in place of the one, with an earlier and less thorough way of following them up, moved 102 barriers by 4 kJ/mol (6%) on average, 13 of them by over 10, and by at most 26. Converging and vibrating the structures again in a triple-zeta basis on every atom moved 21 smaller cases' barriers by 1.2 kJ/mol (1.4%) on average, and by at most 4. The forces leave out the grid's response. Adding it, on a finer grid, moved 34 structures' free energies by 0.3 kJ/mol on average (0.4% of a typical barrier), and by at most 3.", "separate_reactants": {"about": "The zero of every level is the cluster alone at 1 mol/L, and the etchant together with its waters at 1 mol/L, each in the continuum. The etchant's waters are arranged as in a further search, for forms with fewer hydrogen bonds, whose softer vibrations lower the free energy. ", "cluster": {"centre": "Ge2", "centre's_charge": 0.5, "centre's_neighbours": [{"atoms": "Ge2–Si4", "group": "SiH₃, which leaves", "length_ang": 2.402, "bond_order": 0.96, "charge": 0.42}, {"atoms": "Ge2–O1", "group": "OH", "length_ang": 1.845, "bond_order": 0.73, "charge": -0.89, "hydrogen_bonds_accepted": 0, "angle_from_the_leaving_atom": 108}, {"atoms": "Ge2–Si3", "group": "SiH₃", "length_ang": 2.402, "bond_order": 0.96, "charge": 0.42, "angle_from_the_leaving_atom": 115}, {"atoms": "Ge2–H6", "group": "H", "length_ang": 1.542, "bond_order": 0.95, "charge": -0.08, "angle_from_the_leaving_atom": 112}], "highest_filled_eV": -9.269, "lowest_empty_eV": 0.856}, "etchant_with_its_waters": {"molecules": "HF₂⁻ + 3 H₂O", "highest_filled_eV": -11.33, "imaginary_modes_counted_as_real_per_cm": ["52i"]}}, "mechanism": "direct: no adduct of the new group was found to lie on the path", "lowest_path_found": [{"point": "the reactants' complex", "molecules": "GeSi₂H₈O + HF₂⁻ + 3 H₂O", "free_energy_at_25_C_kJ_per_mol": {"ωB97M-V": 28.6, "PBE0-D3(BJ)": 25.6, "r²SCAN-D4": 19.7, "LC-ωPBE-D3(BJ)": 32.6, "ωB97M-V in C-PCM": 25.5}, "energy_without_thermal_terms_by_ωB97M-V_kJ_per_mol": -43.5, "centre": "Ge2", "centre's_charge": 0.49, "centre's_neighbours": [{"atoms": "Ge2–Si4", "group": "SiH₃, which leaves", "length_ang": 2.401, "bond_order": 0.97, "charge": 0.42}, {"atoms": "Ge2–O1", "group": "OH", "length_ang": 1.838, "bond_order": 0.74, "charge": -0.86, "hydrogen_bonds_accepted": 1, "angle_from_the_leaving_atom": 108}, {"atoms": "Ge2–Si3", "group": "SiH₃", "length_ang": 2.401, "bond_order": 0.96, "charge": 0.41, "angle_from_the_leaving_atom": 115}, {"atoms": "Ge2–H11", "group": "H", "length_ang": 1.546, "bond_order": 0.94, "charge": -0.09, "angle_from_the_leaving_atom": 111}]}, {"point": "saddle 1", "what": "Between the two ends of its descents, Ge2–F5 forms, Ge2–Si4 breaks and H18 moves from F6 to Si4.", "unstable_mode_per_cm": "85i", "that_mode_mostly_changes": ["Ge2–Si4", "Si4–H18"], "free_energy_at_25_C_kJ_per_mol": {"ωB97M-V": 149.0, "PBE0-D3(BJ)": 150.7, "r²SCAN-D4": 140.7, "LC-ωPBE-D3(BJ)": 165.8, "ωB97M-V in C-PCM": 146.7}, "energy_without_thermal_terms_by_ωB97M-V_kJ_per_mol": 86.1, "centre": "Ge2", "centre's_charge": 0.97, "centre's_neighbours": [{"atoms": "Ge2–Si4", "group": "SiH₃, which leaves", "length_ang": 3.161, "bond_order": 0.22, "charge": -0.08}, {"atoms": "Ge2–O1", "group": "OH", "length_ang": 1.822, "bond_order": 0.72, "charge": -0.84, "hydrogen_bonds_accepted": 1, "angle_from_the_leaving_atom": 91}, {"atoms": "Ge2–Si3", "group": "SiH₃", "length_ang": 2.398, "bond_order": 0.94, "charge": 0.43, "angle_from_the_leaving_atom": 93}, {"atoms": "Ge2–F5", "group": "F", "length_ang": 1.859, "bond_order": 0.51, "charge": -0.6, "hydrogen_bonds_accepted": 1, "angle_from_the_leaving_atom": 165}, {"atoms": "Ge2–H11", "group": "H", "length_ang": 1.536, "bond_order": 0.89, "charge": -0.09, "angle_from_the_leaving_atom": 67}], "other_changing_bonds": [{"atoms": "Si4–H18", "length_ang": 2.011, "bond_order": 0.35}, {"atoms": "F6–H18", "length_ang": 1.047, "bond_order": 0.5}]}, {"point": "the products' complex", "molecules": "GeSiH₅OF₂⁻ + SiH₄ + 3 H₂O", "free_energy_at_25_C_kJ_per_mol": {"ωB97M-V": -6.0, "PBE0-D3(BJ)": 20.9, "r²SCAN-D4": -1.1, "LC-ωPBE-D3(BJ)": 11.6, "ωB97M-V in C-PCM": -8.7}, "energy_without_thermal_terms_by_ωB97M-V_kJ_per_mol": -73.6, "centre": "Ge2", "centre's_charge": 1.07, "centre's_neighbours": [{"atoms": "Ge2–Si4", "group": "SiH₄, which leaves", "length_ang": 4.171, "bond_order": 0, "charge": 0.58}, {"atoms": "Ge2–O1", "group": "OH", "length_ang": 1.83, "bond_order": 0.71, "charge": -0.86, "hydrogen_bonds_accepted": 1}, {"atoms": "Ge2–Si3", "group": "SiH₃", "length_ang": 2.388, "bond_order": 0.94, "charge": 0.39}, {"atoms": "Ge2–F5", "group": "F", "length_ang": 2.002, "bond_order": 0.36, "charge": -0.66, "hydrogen_bonds_accepted": 1}, {"atoms": "Ge2–F6", "group": "F", "length_ang": 1.951, "bond_order": 0.4, "charge": -0.64, "hydrogen_bonds_accepted": 1}, {"atoms": "Ge2–H11", "group": "H", "length_ang": 1.535, "bond_order": 0.9, "charge": -0.12}]}], "barrier": {"at_25_C_kJ_per_mol": {"ωB97M-V": 149.0, "PBE0-D3(BJ)": 150.7, "r²SCAN-D4": 140.7, "LC-ωPBE-D3(BJ)": 165.8, "ωB97M-V in C-PCM": 146.7}, "range_over_the_methods_kJ_per_mol": 25.1, "that_range_as_percent_of_ωB97M-V's_barrier": 17, "by_ωB97M-V_it_runs": "from the separate reactants to saddle 1", "its_parts_by_ωB97M-V_kJ_per_mol": {"energy_in_a_vacuum": 27.4, "the_continuum": 58.7, "zero_point_energy": 3.6, "thermal_enthalpy": -3.7, "minus_T_times_entropy": 62.9}, "the_same_rise_by_the_structures'_B3LYP-D4_kJ_per_mol": 165.2}, "rates": [{"celsius": 25, "barrier_by_ωB97M-V_kJ_per_mol": 149.0, "log10_of_the_rate_per_second_with_1_mol_per_L_of_etchant": {"ωB97M-V": -13.3, "PBE0-D3(BJ)": -13.6, "r²SCAN-D4": -11.9, "LC-ωPBE-D3(BJ)": -16.2, "ωB97M-V in C-PCM": -12.9}, "log10_of_the_dilute_rate_constant_from_the_separate_reactants_by_ωB97M-V_L_per_mol_s": -13.3}, {"celsius": 80, "barrier_by_ωB97M-V_kJ_per_mol": 159.9, "log10_of_the_rate_per_second_with_1_mol_per_L_of_etchant": {"ωB97M-V": -10.8, "PBE0-D3(BJ)": -11.0, "r²SCAN-D4": -9.6, "LC-ωPBE-D3(BJ)": -13.3, "ωB97M-V in C-PCM": -10.4}}], "another_path": {"mechanism": "direct: no adduct of the new group was found to lie on the path", "points": ["the reactants' complex", {"point": "saddle 2", "what": "Between the two ends of its descents, Ge2–F5 forms and Ge2–Si4 breaks.", "unstable_mode_per_cm": "63i", "that_mode_mostly_changes": ["Ge2–Si4"], "free_energy_at_25_C_kJ_per_mol": {"ωB97M-V": 154.2, "PBE0-D3(BJ)": 151.3, "r²SCAN-D4": 147.2, "LC-ωPBE-D3(BJ)": 170.0, "ωB97M-V in C-PCM": 148.8}, "energy_without_thermal_terms_by_ωB97M-V_kJ_per_mol": 88.1, "centre": "Ge2", "centre's_charge": 0.97, "centre's_neighbours": [{"atoms": "Ge2–Si4", "group": "SiH₃, which leaves", "length_ang": 3.226, "bond_order": 0.23, "charge": -0.23}, {"atoms": "Ge2–O1", "group": "OH", "length_ang": 1.825, "bond_order": 0.73, "charge": -0.82, "hydrogen_bonds_accepted": 2, "angle_from_the_leaving_atom": 101}, {"atoms": "Ge2–Si3", "group": "SiH₃", "length_ang": 2.382, "bond_order": 0.95, "charge": 0.42, "angle_from_the_leaving_atom": 77}, {"atoms": "Ge2–F5", "group": "F", "length_ang": 1.856, "bond_order": 0.51, "charge": -0.64, "hydrogen_bonds_accepted": 0, "angle_from_the_leaving_atom": 161}, {"atoms": "Ge2–H11", "group": "H", "length_ang": 1.53, "bond_order": 0.91, "charge": -0.08, "angle_from_the_leaving_atom": 69}]}, {"point": "intermediate 1", "what": "an intermediate with the bond broken and a new group on the centre", "molecules": "GeSiH₅OF + SiH₃⁻ + HF + 3 H₂O", "free_energy_at_25_C_kJ_per_mol": {"ωB97M-V": 145.8, "PBE0-D3(BJ)": 144.5, "r²SCAN-D4": 140.4, "LC-ωPBE-D3(BJ)": 163.6, "ωB97M-V in C-PCM": 138.9}, "energy_without_thermal_terms_by_ωB97M-V_kJ_per_mol": 78.7, "centre": "Ge2", "centre's_charge": 1.04, "centre's_neighbours": [{"atoms": "Ge2–Si4", "group": "SiH₃, which leaves", "length_ang": 4.094, "bond_order": 0, "charge": -0.26}, {"atoms": "Ge2–O1", "group": "OH", "length_ang": 1.796, "bond_order": 0.81, "charge": -0.85, "hydrogen_bonds_accepted": 1, "angle_from_the_leaving_atom": 51}, {"atoms": "Ge2–Si3", "group": "SiH₃", "length_ang": 2.397, "bond_order": 0.94, "charge": 0.42, "angle_from_the_leaving_atom": 67}, {"atoms": "Ge2–F5", "group": "F", "length_ang": 1.829, "bond_order": 0.55, "charge": -0.59, "hydrogen_bonds_accepted": 1, "angle_from_the_leaving_atom": 96}, {"atoms": "Ge2–H11", "group": "H", "length_ang": 1.533, "bond_order": 0.93, "charge": -0.07, "angle_from_the_leaving_atom": 154}]}, {"point": "saddle 3", "what": "Between the two ends of its descents, H10 moves from O1 to Si4, H21 moves from F6 to O8 and H24 moves from O8 to O1.", "unstable_mode_per_cm": "1014i", "that_mode_mostly_changes": ["O1–H10", "Si4–H10"], "free_energy_at_25_C_kJ_per_mol": {"ωB97M-V": 150.0, "PBE0-D3(BJ)": 145.2, "r²SCAN-D4": 131.0, "LC-ωPBE-D3(BJ)": 165.0, "ωB97M-V in C-PCM": 146.7}, "energy_without_thermal_terms_by_ωB97M-V_kJ_per_mol": 97.1, "centre": "Ge2", "centre's_charge": 1.02, "centre's_neighbours": [{"atoms": "Ge2–Si4", "group": "SiH₃, which leaves", "length_ang": 4.165, "bond_order": 0, "charge": -0.05}, {"atoms": "Ge2–O1", "group": "OH", "length_ang": 1.776, "bond_order": 0.86, "charge": -0.87, "hydrogen_bonds_accepted": 2, "angle_from_the_leaving_atom": 42}, {"atoms": "Ge2–Si3", "group": "SiH₃", "length_ang": 2.395, "bond_order": 0.95, "charge": 0.42, "angle_from_the_leaving_atom": 148}, {"atoms": "Ge2–F5", "group": "F", "length_ang": 1.838, "bond_order": 0.54, "charge": -0.59, "hydrogen_bonds_accepted": 1, "angle_from_the_leaving_atom": 100}, {"atoms": "Ge2–H11", "group": "H", "length_ang": 1.538, "bond_order": 0.92, "charge": -0.09, "angle_from_the_leaving_atom": 71}], "other_changing_bonds": [{"atoms": "O1–H10", "length_ang": 1.187, "bond_order": 0.44}, {"atoms": "Si4–H10", "length_ang": 1.888, "bond_order": 0.49}, {"atoms": "F6–H21", "length_ang": 1.05, "bond_order": 0.51}, {"atoms": "O8–H21", "length_ang": 1.337, "bond_order": 0.32}], "other_imaginary_modes_counted_as_real_per_cm": ["47i"]}, "the products' complex"], "barrier_at_25_C_kJ_per_mol": {"ωB97M-V": 154.2, "PBE0-D3(BJ)": 151.3, "r²SCAN-D4": 147.2, "LC-ωPBE-D3(BJ)": 170.0, "ωB97M-V in C-PCM": 148.8}}, "other_minima": [{"point": "intermediate 2", "what": "an adduct", "molecules": "GeSi₂H₉OF + F⁻ + 3 H₂O", "free_energy_at_25_C_kJ_per_mol": {"ωB97M-V": 29.7, "PBE0-D3(BJ)": 34.5, "r²SCAN-D4": 28.3, "LC-ωPBE-D3(BJ)": 36.0, "ωB97M-V in C-PCM": 26.1}, "energy_without_thermal_terms_by_ωB97M-V_kJ_per_mol": -45.3, "centre": "Ge2", "centre's_charge": 0.53, "centre's_neighbours": [{"atoms": "Ge2–Si4", "group": "SiH₃, which leaves", "length_ang": 2.394, "bond_order": 0.97, "charge": 0.43}, {"atoms": "Ge2–O1", "group": "OH₂", "length_ang": 2.499, "bond_order": 0.17, "charge": -0.78, "hydrogen_bonds_accepted": 0, "angle_from_the_leaving_atom": 84}, {"atoms": "Ge2–Si3", "group": "SiH₃", "length_ang": 2.39, "bond_order": 0.97, "charge": 0.44, "angle_from_the_leaving_atom": 120}, {"atoms": "Ge2–F5", "group": "F", "length_ang": 1.879, "bond_order": 0.49, "charge": -0.66, "hydrogen_bonds_accepted": 0, "angle_from_the_leaving_atom": 100}, {"atoms": "Ge2–H11", "group": "H", "length_ang": 1.538, "bond_order": 0.94, "charge": -0.09, "angle_from_the_leaving_atom": 116}]}], "net_reaction": {"about": "That bond's reaction with the neutral reagent, between separate molecules in the continuum with no explicit water, each at 1 mol/L but for water, which is pure. Against eight measured equilibria, ωB97M-V's net reactions are 28 kJ/mol (109%) too favourable for the four in which HF replaces a borate's OH, and 6 (47%) off on average for the rest. Against the NBS tables (Wagman et al., J. Phys. Chem. Ref. Data 11, Suppl. 2, 1982), ωB97M-V in SMD hydrates a lone HF 14 kJ/mol (43%) too weakly, and a water 4 kJ/mol (16%) too strongly, which by itself makes the side with HF too high.", "smiles": "F + [OH][GeH]([SiH3])[SiH3] >> [OH][GeH]([F])[SiH3] + [SiH4]", "free_energy_at_25_C_kJ_per_mol": {"ωB97M-V": -66.9, "PBE0-D3(BJ)": -48.3, "r²SCAN-D4": -63.2, "LC-ωPBE-D3(BJ)": -57.2, "CCSD(T)": -56.2, "ωB97M-V in C-PCM": -65.5}, "energy_without_thermal_terms_by_ωB97M-V_kJ_per_mol": -56.7}, "other_saddles_or_held_points": {"about": "These are the structures' own B3LYP-D4 energies, with no thermal terms, above the reactants' complex. None is on the paths above.", "list": [{"between": ["the reactants' complex", "intermediate 2"], "is_a_saddle": false, "energy_kJ_per_mol": 37.2, "changing_bonds_ang": ["Ge–F 3.37"]}, {"between": ["the reactants' complex", "an adduct"], "is_a_saddle": true, "energy_kJ_per_mol": 39.0, "changing_bonds_ang": ["Ge–F 3.22"]}, {"between": ["intermediate 1", "a side reaction's product"], "is_a_saddle": true, "energy_kJ_per_mol": 145.7, "changing_bonds_ang": ["Ge–Si 3.79"]}, {"between": ["the products' complex", "intermediate 2"], "is_a_saddle": true, "energy_kJ_per_mol": 153.1, "changing_bonds_ang": ["O–H 1.50", "Ge–Si 3.15", "Si–H 2.35", "O–H 1.04"]}]}, "starts_in_the_search": 8217, "series": ["Ge(SiH₃)–SiH₃, with H or OH on the centre, in which what changes is the number of OH groups on the centre", "GeH(SiH₃)(OH)–SiH₃ with each etchant"], "structures_ang": {"the separate cluster": ["O -0.062 -1.923 1.148", "Ge 0.509 -0.267 0.570", "Si -1.205 1.333 1.089", "Si 1.058 -0.444 -1.761", "H -0.868 -2.200 0.685", "H 1.766 -0.060 1.440", "H -2.443 0.994 0.341", "H -0.759 2.695 0.695", "H -1.500 1.316 2.546", "H -0.163 -0.792 -2.533", "H 1.589 0.853 -2.253", "H 2.079 -1.503 -1.968"], "the reactants' complex": ["O 1.457 -0.524 0.563", "Ge 1.788 0.827 -0.638", "Si 0.461 0.449 -2.604", "Si 1.375 2.922 0.457", "F -2.185 0.689 0.991", "F -0.388 0.227 2.343", "O -0.078 -2.705 -0.141", "O -2.479 -1.395 -0.711", "O -0.711 -2.503 2.636", "H 0.807 -0.236 1.249", "H 3.289 0.647 -0.963", "H 0.932 1.355 -3.684", "H 0.597 -0.959 -3.059", "H -0.970 0.734 -2.330", "H 2.033 2.945 1.789", "H 1.928 4.021 -0.378", "H -0.083 3.136 0.628", "H -1.339 0.486 1.634", "H 0.539 -1.951 0.021", "H -0.916 -2.270 -0.419", "H -2.403 -0.608 -0.125", "H -2.527 -1.032 -1.608", "H -0.509 -2.727 1.701", "H -0.617 -1.527 2.648"], "saddle 1": ["O 0.533 -1.373 -0.831", "Ge 1.124 -0.511 0.662", "Si 0.090 1.559 1.292", "Si -0.828 -2.208 2.479", "F 2.595 0.166 -0.251", "F -2.436 -0.476 0.582", "O -2.520 0.766 -1.961", "O 2.024 2.205 -2.000", "O 0.069 0.399 -2.917", "H -0.280 -1.873 -0.655", "H 1.869 -1.468 1.605", "H 1.184 2.537 1.522", "H -0.768 2.020 0.179", "H -0.693 1.377 2.534", "H -2.088 -2.714 3.142", "H -0.063 -1.661 3.657", "H -0.096 -3.496 2.198", "H -1.731 -1.025 1.127", "H -2.455 0.344 -1.085", "H -1.608 0.701 -2.328", "H 2.374 1.518 -1.394", "H 2.744 2.381 -2.624", "H 0.706 1.115 -2.700", "H 0.253 -0.283 -2.231"], "the products' complex": ["O 0.723 1.975 0.549", "Ge 0.357 0.251 1.039", "Si 1.080 -1.445 -0.479", "Si -2.888 -2.328 0.573", "F 2.154 0.101 1.910", "F -1.405 0.480 0.234", "O -1.732 0.643 -2.392", "O 0.689 2.119 -2.243", "O 3.472 2.331 1.460", "H 1.625 2.238 0.827", "H -0.293 0.103 2.422", "H 1.384 -2.685 0.280", "H 2.325 -0.972 -1.137", "H 0.067 -1.751 -1.518", "H -2.876 -1.972 -0.864", "H -3.621 -1.305 1.355", "H -3.578 -3.635 0.735", "H -0.132 1.615 -2.429", "H -1.661 0.533 -1.413", "H -1.594 -0.247 -2.749", "H 0.740 2.111 -1.260", "H -1.502 -2.465 1.081", "H 3.136 1.448 1.749", "H 3.530 2.857 2.271"], "saddle 2": ["O 0.045 -1.317 0.378", "Ge -0.041 0.163 1.443", "Si 1.195 2.019 0.604", "Si -2.299 1.888 -0.086", "F 1.068 -0.472 2.789", "F 1.174 -0.236 -3.120", "O -0.940 -0.529 -2.018", "O -0.800 -3.659 1.541", "O 2.436 -1.388 -0.928", "H -0.676 -1.032 -1.204", "H -1.367 0.110 2.205", "H 0.500 3.276 0.964", "H 1.316 1.876 -0.863", "H 2.559 2.030 1.203", "H -2.310 2.686 1.205", "H -3.684 1.269 0.015", "H -2.617 3.014 -1.059", "H 0.953 -1.396 -0.019", "H 0.247 -0.329 -2.666", "H -1.239 0.321 -1.597", "H -0.476 -2.820 1.133", "H -0.298 -3.736 2.366", "H 3.109 -0.807 -0.541", "H 2.145 -0.932 -1.745"], "intermediate 1": ["O 0.234 -1.685 0.031", "Ge 1.785 -0.976 0.591", "Si 1.699 -0.110 2.825", "Si -2.026 -0.177 1.855", "F 1.953 0.508 -0.463", "F 1.687 -1.174 -3.840", "O -0.290 2.179 -0.362", "O -0.379 -1.277 -2.583", "O -1.594 1.154 -2.542", "H -0.531 -1.289 0.581", "H 2.898 -1.884 0.057", "H 1.131 -1.146 3.716", "H 0.871 1.116 2.820", "H 3.089 0.213 3.237", "H -3.523 -0.347 1.627", "H -2.047 -0.171 3.378", "H -1.991 1.345 1.677", "H -1.141 1.589 -1.775", "H -0.803 1.825 0.390", "H 0.530 1.648 -0.373", "H 0.819 -1.208 -3.307", "H -0.830 -0.392 -2.601", "H -1.374 1.702 -3.311", "H -0.165 -1.441 -1.628"], "saddle 3": ["O -0.464 -0.275 0.686", "Ge 1.159 0.275 1.152", "Si 2.820 -0.535 -0.371", "Si -2.579 -0.227 2.918", "F 1.115 2.085 0.836", "F -0.678 -1.233 -3.161", "O -0.352 -2.682 -0.727", "O -1.155 0.619 -1.734", "O 0.657 2.660 -1.831", "H -1.275 -0.244 1.552", "H 1.334 0.233 2.680", "H 4.057 0.267 -0.206", "H 2.288 -0.384 -1.745", "H 3.090 -1.960 -0.070", "H -2.573 -1.370 3.914", "H -2.582 0.953 3.869", "H -4.038 -0.240 2.506", "H 0.916 2.569 -0.891", "H -0.431 -2.334 -1.635", "H -0.417 -1.873 -0.169", "H -0.877 -0.396 -2.558", "H -0.516 1.365 -1.872", "H 1.455 2.431 -2.332", "H -0.953 0.293 -0.808"], "intermediate 2": ["O 0.036 -0.717 -1.344", "Ge 0.149 -2.296 0.590", "Si 2.229 -2.767 -0.490", "Si -0.074 -0.307 1.904", "F 0.180 -3.584 1.957", "F -0.970 2.832 -1.238", "O 1.346 1.699 -1.231", "O -1.424 3.601 1.205", "O -2.346 0.655 -1.420", "H 0.615 0.084 -1.298", "H -1.124 -2.796 -0.113", "H 2.991 -1.506 -0.669", "H 1.994 -3.382 -1.822", "H 3.039 -3.703 0.332", "H -1.335 0.403 1.569", "H 1.071 0.599 1.639", "H -0.086 -0.652 3.350", "H -1.861 1.529 -1.340", "H 0.472 2.190 -1.218", "H 1.714 1.816 -0.342", "H -1.252 3.300 0.270", "H -1.691 2.797 1.674", "H -2.796 0.539 -0.570", "H -0.875 -0.335 -1.393"]}, "run_times": ["search by a learned potential (OrbMol-v2) plus a model of solvation (24 atoms): 759 s on 32 vCPUs (AMD EPYC).", "convergence of saddles, with the descents to their ends, by B3LYP-D4 in C-PCM water, in PySCF, 7 runs (24 atoms): 324 to 1,813 s each on 8 vCPUs (AMD EPYC, Intel Xeon).", "relaxation of the lowest candidates by B3LYP-D4 in C-PCM water, in PySCF, 4 runs (24 atoms): 294 to 367 s each on 8 vCPUs (AMD EPYC).", "vibrations by B3LYP-D4 in C-PCM water, in PySCF, 7 runs (24 atoms): 540 to 750 s each on 16 vCPUs (AMD EPYC, Intel Xeon).", "search by a learned potential (OrbMol-v2) plus a model of solvation, 2 runs (12 atoms): 15 to 333 s each on 16 vCPUs (AMD EPYC).", "relaxation of the lowest candidates by B3LYP-D4 in C-PCM water, in PySCF, 5 runs (2 to 12 atoms): 12 to 105 s each on 4 vCPUs (AMD EPYC).", "vibrations by B3LYP-D4 in C-PCM water, in PySCF, 5 runs (2 to 12 atoms): 7 to 249 s each on 4 vCPUs (AMD EPYC, Intel Xeon).", "search by a learned potential (OrbMol-v2) plus a model of solvation, 3 runs (2 to 9 atoms): 11 to 29 s each on 4 vCPUs (AMD EPYC).", "def2-TZVPD single points in PySCF, in four functionals in SMD water, and in ωB97M-V also in C-PCM and a vacuum, 12 runs (2 to 24 atoms): 11 to 931 s each on 4 vCPUs (AMD EPYC, Intel Xeon)."]}